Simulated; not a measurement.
{"formula": "Zr3Ga7", "space_group": "C2/m", "property": "orbital make-up of the electronic states", "method": {"name": "r²SCAN, with Löwdin's projections of the states", "program": "our DFT code", "known_error": "In our tests on 61 crystals, our DFT code and VASP agreed within 0.05 eV on a centre and 1 point on a share nine times in ten, but another choice of orbitals often changes a share by 10 to 60% of itself, and typically moves a centre by 0.1 eV, or by 0.3 for an early metal's d and 0.7 for a metal's p."}, "notes": ["Our DFT code projects the states on free atoms' orbitals, made orthogonal by Löwdin's method, and our own script averages over energy, so counts and shares are approximate.", "A shell's centre is the mean energy of the middle 80% of its filled states, over all its element's atoms, and its marks are the means around their 10% and 90% points. Its count includes its share of the bonds, so a formally empty shell has one too.", "Energies are from the Fermi level, and states are counted down to −17 eV. A shell may have gaps between its marks, so its centre is a mean and needn't be a level. Weight in a distant band can pull a mark far out, and the centre too.", "Densities of states are of both spins, and are converged to about 5%, except beside narrow peaks and in dips. Those at the Fermi level are averaged over about 0.1 eV, so beside a steep edge they take in its tail.", "The rest of the states lies in shells that aren't named, such as most elements' outer s, or in no orbital, as between the atoms. Most metals' empty p shells aren't projected on, so their neighbours' counts and shares take in part of that weight."], "values": {"filled_shells": {"Zr 4d": {"electrons_per_atom": 3.3, "centre_eV": -2.37, "lower_mark_eV": -6.3, "upper_mark_eV": -0.5}, "Ga 4s": {"electrons_per_atom": 1.1, "centre_eV": -6.58, "lower_mark_eV": -9.8, "upper_mark_eV": -2.7}, "Ga 4p": {"electrons_per_atom": 2.0, "centre_eV": -3.63, "lower_mark_eV": -8.4, "upper_mark_eV": -1.1}}, "states_at_the_fermi_level_per_eV_per_atom": 0.39, "mean_states_per_eV_per_atom_in_ranges_from_the_fermi_level": {"−1.5 to 0 eV": 0.41, "−0.3 to 0 eV": 0.36, "0 to 0.3 eV": 0.33, "0 to 1.5 eV": 0.38}, "shares_at_the_fermi_level_percent": {"Zr 4d": 56, "Ga 4p": 31, "Ga 4s": 9, "the rest": 4}, "states_at_the_fermi_level_per_eV_per_atom_of_its_element": {"Zr 4d": 0.72, "Ga 4s": 0.053, "Ga 4p": 0.17}}, "structure": {"cell": {"a": 15.347, "b": 3.99, "c": 5.79, "beta": 99.65}, "sites": [["Zr", "2a", 0, 0, 0], ["Zr", "4i", 0.1832, 0, 0.5947], ["Ga", "2c", 0, 0, 0.5], ["Ga", "4i", 0.2102, 0, 0.1043], ["Ga", "4i", 0.3923, 0, 0.7191], ["Ga", "4i", 0.4073, 0, 0.208]], "relaxed_in": "r²SCAN", "starting_structure": "a calculated one from the Alexandria database"}, "ground_state": {"method": "r²SCAN", "program": "our DFT code", "energy_above_hull_meV_per_atom": 35, "magnetic_order": "none"}, "notes_on_the_results": {"notes": ["Within 1.5 eV of the Fermi level the density of states, per eV and atom and averaged over about 0.1 eV, is highest (0.66) at −1.30 eV. Within 1.5 eV of the Fermi level it is lowest (0.25) at +0.45 eV."]}, "run_times": {"this_property": ["Our DFT code, r²SCAN single point with density of states (10 atoms, 486 k-points, 3,468-point k-mesh for the density of states): 71 s on 16 vCPUs (AMD EPYC)."]}}